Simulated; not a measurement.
{"formula": "SrZr(BO3)2", "space_group": "R-3", "property": "lattice thermal conductivity", "of": {"temperature_K": 600}, "method": {"name": "the phonons' Boltzmann equation with three-phonon, four-phonon and isotope scattering, and wave-like tunnelling between branches, on forces from r²SCAN", "program": "The DFT code, phono3py 4.13 and FourPhonon 1.3, with our own scripts for the force constants", "known_error": "In our test of r²SCAN near 300 K on 7 crystals with such strongly damped phonons, it was typically a factor of 1.4 from the measured value, and mostly too low."}, "notes": ["The crystal is taken as perfectly ordered, and any mixing of its elements on one kind of site, as in a solid solution, would usually lower the conductivity, and greatly if their masses differ widely.", "The conductivity is a mean over directions, for the perfect lattice as it is at 0 K, whether or not that survives to this temperature.", "The force constants were fitted to the forces in 142 randomly displaced supercells, with Born charges found by perturbation theory with r²SCAN.", "The strongest bonds set the cubic forces' share, which says little of a loosely held atom.", "The carriers' medians are weighted by the heat that each mode carries, and that of the free path needn't be the product of the other two. These medians follow whichever modes still carry the heat, so more scattering can raise them.", "Branches are counted from the lowest at each wavevector.", "The phonons' mesh has 1,089 wavevectors, and a listed mode's share of the heat is that of all its equivalent wavevectors together. The modes nearest Γ also stand for the longer waves that the mesh misses, so their shares, and those of the lowest frequencies, depend on the mesh. The four-phonon rates are sampled at random, so the lifetime and share of a mode that is scattered mostly that way can be far off.", "Tunnelling between branches is in the conductivity, and is left out of the shares of the heat and of the medians.", "Wavevectors q are in the reciprocal axes of the conventional cell.", "The remaining notes are on the crystal's structure and ground state.", "The gap in r²SCAN is typically 20 to 30% too narrow, by our tests."], "caution": "Some of these results are doubtful; see the notes after them.", "values": {"conductivity_W_per_m_K": 2.5, "conductivity_by_axis_W_per_m_K": {"a": 2.8, "b": 2.8, "c": 1.8}, "isotopically_pure_conductivity_W_per_m_K": 2.5, "conductivity_in_100_nm_grains_W_per_m_K": 2.2, "conductivity_by_axis_within_one_100_nm_grain_W_per_m_K": {"a": 2.5, "b": 2.5, "c": 1.5}, "frequency_below_which_heat_is_carried_in_100_nm_grains_cm-1": {"50%": 75, "90%": 246}, "percent_of_heat_by_the_lowest_three_branches_in_100_nm_grains": 68, "lattice_thermal_diffusivity_mm2_per_s": 0.85, "isochoric_heat_capacity_MJ_per_m3_K": 2.88, "heat_carriers": {"median_free_path_nm": 6.6, "median_speed_km_per_s": 3.0, "median_lifetime_ps": 2.1, "percent_of_heat_capacity_that_carries_half_the_heat": 1.2}, "frequency_below_which_heat_is_carried_cm-1": {"50%": 66, "90%": 220}, "percent_of_heat_by_frequency_cm-1": {"0 to 50": 26, "50 to 100": 44, "100 to 150": 13, "150 to 200": 6, "200 to 250": 3, "250 to 300": 0, "300 to 350": 1, "350 to 400": 2, "over 400": 4}, "percent_of_heat_by_branch": {"1": 24, "2": 27, "3": 22, "4": 4, "5": 4, "6": 4, "7 to 30": 14}, "modes_that_carry_the_most_heat": [{"branch": 3, "at": "q = (1/11, 0, 0)", "equivalent_wavevectors": 6, "frequency_cm-1": 53, "speed_km_per_s": 7.5, "lifetime_ps": 6.2, "percent_of_heat": 5.8}, {"branch": 2, "at": "q = (1/11, 0, 0)", "equivalent_wavevectors": 6, "frequency_cm-1": 31, "speed_km_per_s": 4.5, "lifetime_ps": 14, "percent_of_heat": 4.8}, {"branch": 3, "at": "q = (0, 0, 1/3)", "equivalent_wavevectors": 2, "frequency_cm-1": 35, "speed_km_per_s": 5.1, "lifetime_ps": 20, "percent_of_heat": 3.2}, {"branch": 3, "at": "q = (0, 1/11, 1/3)", "equivalent_wavevectors": 6, "frequency_cm-1": 58, "speed_km_per_s": 6.5, "lifetime_ps": 4.5, "percent_of_heat": 2.7}, {"branch": 2, "at": "q = (1/11, 0, 1/3)", "equivalent_wavevectors": 6, "frequency_cm-1": 30, "speed_km_per_s": 3.2, "lifetime_ps": 15, "percent_of_heat": 2.3}, {"branch": 1, "at": "q = (0, 1/11, 1/3)", "equivalent_wavevectors": 6, "frequency_cm-1": 32, "speed_km_per_s": 3.3, "lifetime_ps": 13, "percent_of_heat": 2.1}, {"branch": 2, "at": "q = (0, 1/11, 1/3)", "equivalent_wavevectors": 6, "frequency_cm-1": 40, "speed_km_per_s": 4.5, "lifetime_ps": 6.8, "percent_of_heat": 2.0}, {"branch": 1, "at": "q = (1/11, 0, 1/3)", "equivalent_wavevectors": 6, "frequency_cm-1": 29, "speed_km_per_s": 3.0, "lifetime_ps": 14, "percent_of_heat": 1.9}], "heat_capacity_weighted_anharmonic_linewidth_percent_of_frequency": 4.8, "cubic_forces_at_classical_thermal_displacements_percent_of_harmonic": 20, "four_phonon_percent_of_heat_carrying_phonons_scattering": 18, "tunnelling_percent_of_conductivity": 19}, "structure": {"cell": {"a": 5.049, "c": 16.655}, "sites": [["Sr", "3a", 0, 0, 0], ["Zr", "3b", 0, 0, 0.5], ["B", "6c", 0, 0, 0.2401], ["O", "18f", 0.0375, 0.4268, 0.908]], "relaxed_in": "r²SCAN", "starting_structure": "a calculated one, made by putting other elements into a structure from the Materials Project or the Crystallography Open Database and relaxing it with the learned potential PET-OMat"}, "ground_state": {"method": "r²SCAN", "program": "dft", "energy_above_hull_meV_per_atom": 0, "magnetic_order": "none"}, "notes_on_the_results": {"notes": ["The conductivity would be 20% higher without four-phonon scattering, and unchanged in the relaxation-time approximation.", "Our own correction for the longest sound waves, which phono3py's mesh samples poorly, gives 10% of the conductivity.", "The grains' walls are taken to scatter every phonon. The conductivity in grains includes 0.48 W/(m K) of tunnelling, which was calculated again with the walls' scattering added to the modes' widths. The values by axis within one grain include tunnelling.", "Tunnelling isn't calculated again for the mean values without four-phonon scattering and with one isotope of each element, but is held at 0.48 W/(m K).", "By the fitted force constants, the lowest optical mode at Γ is 116 cm⁻¹, moving the atoms mostly perpendicular to c, with 60% of its kinetic energy on Sr, 25% on O and 13% on Zr; and the lowest mode of the waves that double the cell, at q = (0, 1/2, 1), is 31 cm⁻¹, moving the atoms mostly perpendicular to c, with 50% of its kinetic energy on Sr, 28% on O and 20% on Zr. Under 40 cm⁻¹ the fit can be off by tens of cm⁻¹, and can hide a weak instability. A mode can be low because its atoms are heavy, so these shares needn't show which atom is held most loosely.", "At 600 K its phonons are strongly damped. Heat then also shifts their frequencies, which is left out, and can change the value by a third or more.", "A separate calculation of its harmonic spectrum, by frozen waves, found no imaginary mode at its own wavevectors."]}, "run_times": {"this_property": ["Drawing of randomly displaced supercells: 2 s on 4 vCPUs (AMD EPYC).", "r²SCAN single point, 144 runs: from 6 s (30 atoms, 6 k-points) to 24 s (50 atoms, 2×2×2 k-mesh) on 4 vCPUs (AMD EPYC), summing to 34 min.", "r²SCAN single point, 2 runs (50 atoms, 12 k-points): 11 to 12 s each on 16 vCPUs (AMD EPYC).", "r²SCAN DFPT permittivity and Born charges with their ground state (10 atoms, 81 k-points, further k-points of its own for the field's response): 10 s on 16 vCPUs (AMD EPYC).", "phono3py and FourPhonon, phonon Boltzmann transport with three-phonon scattering and randomly sampled four-phonon processes, after a fit of force constants to given forces (10 atoms, 1,089 three-phonon q-points): 3.9 min on 16 vCPUs (AMD EPYC).", "Together these used 3.5 vCPU-hours."]}}